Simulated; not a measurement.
{"formula": "BiAsSe3", "space_group": "R3m", "property": "infrared spectrum", "method": {"name": "r²SCAN+rVV10, from the harmonic vibrations at Γ and the Born charges, with the response to a field in r²SCAN", "program": "dft", "known_error": "In our tests of r²SCAN on 200 measured infrared and Raman lines of 41 crystals, half of the frequencies were within 1.6% and nine in ten within 7%, soft ones worst, but no intensity was compared with a measurement."}, "notes": ["By symmetry, the optical modes are 4A1 + 4E, seen in both Raman and infrared spectra.", "Only a few kinds of bond are examined in naming a mode's motion, so it may also stretch others.", "The lines are at their harmonic, transverse frequencies. Stability away from Γ wasn't calculated. Intensities are areas, averaged over directions and for a mole of the formula as it's written. A relative one has the largest as 100. Brackets give the direction of the field that is absorbed. Only the main shares of the kinetic energy are given.", "r²SCAN can greatly overstate the polar distortion of a salt of Pb or Bi, and the frequencies and the static permittivity may then be well off.", "The remaining notes are on the crystal's structure and ground state.", "The ground state's two gaps alone don't show whether spin–orbit coupling has inverted the bands.", "Without spin–orbit coupling, the gap in r²SCAN+rVV10 of a compound of Pb, Bi or Po can be far wider than the real one, as it is in PbTe and Bi₂Te₃.", "With spin–orbit coupling a gap in r²SCAN+rVV10 is usually too narrow, unless the bands are inverted, so it needn't be nearer the real one than the gap without."], "caution": "Some of these results are doubtful; see the notes after them.", "structure": {"cell": {"a": 3.954, "c": 28.77}, "sites": [["Bi", "3a", 0, 0, 0], ["As", "3a", 0, 0, 0.2044], ["Se", "3a", 0, 0, 0.3912], ["Se", "3a", 0, 0, 0.5966], ["Se", "3a", 0, 0, 0.8237]], "relaxed_in": "r²SCAN+rVV10", "starting_structure": "a calculated one, made by putting other elements into a structure from the Materials Project or the Crystallography Open Database and relaxing it with the learned potential PET-OMat"}, "values": {"infrared_active_lines": 8, "strongest_line_cm-1": 31, "its_intensity_km_per_mol": 2390, "total_intensity_km_per_mol": 4140, "highest_polar_longitudinal_frequency_cm-1": 221, "lines": [{"frequency_cm-1": 31, "symmetry": "E (⊥ c)", "relative_intensity": 100, "raman_active": true, "kinetic_energy": "As 78%, Se 20%", "motion": "stretches As–Se"}, {"frequency_cm-1": 59, "symmetry": "E (⊥ c)", "relative_intensity": 62, "raman_active": true, "kinetic_energy": "Se 56%, Bi 44%"}, {"frequency_cm-1": 87, "symmetry": "A1 (∥ c)", "relative_intensity": 0, "raman_active": true, "kinetic_energy": "Se 51%, Bi 27%, As 22%"}, {"frequency_cm-1": 139, "symmetry": "E (⊥ c)", "relative_intensity": 0, "raman_active": true, "kinetic_energy": "Se 84%", "motion": "stretches Bi–Se"}, {"frequency_cm-1": 141, "symmetry": "E (⊥ c)", "relative_intensity": 1, "raman_active": true, "kinetic_energy": "Se 95%"}, {"frequency_cm-1": 155, "symmetry": "A1 (∥ c)", "relative_intensity": 5, "raman_active": true, "kinetic_energy": "Se 95%", "motion": "stretches Bi–Se and As–Se"}, {"frequency_cm-1": 191, "symmetry": "A1 (∥ c)", "relative_intensity": 3, "raman_active": true, "kinetic_energy": "Se 68%, Bi 26%", "motion": "stretches Bi–Se"}, {"frequency_cm-1": 219, "symmetry": "A1 (∥ c)", "relative_intensity": 0, "raman_active": true, "kinetic_energy": "As 56%, Se 41%", "motion": "stretches As–Se"}]}, "ground_state": {"method": "r²SCAN+rVV10", "program": "dft", "energy_above_hull_meV_per_atom": 53, "magnetic_order": "none"}, "notes_on_the_results": {"notes": ["The Born charges, as means over directions and each element's atoms, are 5.04 for Bi, 6.17 for As and −3.73 for Se. A line's dipole needn't follow from the mean Born charges, since their principal values run from 2.88 to 6.12 for Bi, from 1.77 to 8.36 for As and from −5.22 to −0.27 for Se.", "Spin–orbit coupling may invert the bands, and these values, which leave it out, could then be far off."]}, "run_times": {"this_property": ["r²SCAN+rVV10 finite-difference Γ-point phonons with their ground state, 2 runs (5 atoms): 36 s (392 k-points) and 1.9 min (1,350 k-points) on 16 vCPUs (AMD EPYC).", "r²SCAN DFPT permittivity and Born charges with their ground state (5 atoms, 392 k-points, 2,646-point k-mesh for the density and further k-points of its own for the field's response): 3.1 min on 4 vCPUs (Intel Xeon 6975P-C).", "Together these used 53 vCPU-minutes."]}}